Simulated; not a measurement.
{"formula": "K2MoCl6", "space_group": "C2/m", "property": "altermagnetism and spin splitting", "method": {"name": "r²SCAN+U+rVV10 (U = 2.7 eV on Mo)", "program": "dft", "known_error": "Its classing of a given order agreed with a second analysis for all 137 antiferromagnets in our tests, so it is as sure as the calculated order and structure."}, "notes": ["These values belong to the calculated collinear order, which may well not be the real one, and another order would have others.", "In the calculated order, spins are opposed in half of the Mo–Mo pairs at 6.83 Å and in half at 6.88 Å. The real crystal's pattern can be another.", "The remaining notes are on the crystal's structure and ground state.", "A real form can lie above another if it is made at high pressure or temperature. DFT can also misrank two forms, as r²SCAN puts rutile above anatase, and hcp Co above bcc.", "r²SCAN+U+rVV10 can choose the wrong magnetic order, or give one to a crystal that really has none.", "With a U, an order of the d orbitals can distort a crystal far more than it really does."], "caution": "The crystal's structure or ground state is in some doubt; see the notes after the results.", "structure": {"cell": {"a": 11.759, "b": 6.939, "c": 7.168, "beta": 126.97}, "sites": [["K", "4i", 0.2475, 0, 0.7406], ["Mo", "2a", 0, 0, 0], ["Cl", "4i", 0.2496, 0, 0.2985], ["Cl", "8j", 0.0284, 0.2428, 0.7917]], "relaxed_in": "r²SCAN+U+rVV10 (U = 2.7 eV on Mo)", "starting_structure": "a measured one from the Crystallography Open Database"}, "values": {"is_altermagnet": false, "largest_spin_moment_within_a_sphere_μB": 1.43}, "ground_state": {"method": "r²SCAN+U+rVV10", "program": "dft", "energy_above_hull_meV_per_atom": 8, "magnetic_order": "antiferromagnetic"}, "notes_on_the_results": {"notes": ["It isn't an altermagnet, since a translation takes one spin's atoms to the other's, which makes the two spins' bands the same at every k-point. None of the orders that were searched is one.", "The remaining notes are on the crystal's structure and ground state.", "The crystal's relaxation began in space group Fm-3m with 9 atoms in the primitive cell, and didn't keep that symmetry.", "The crystal lies 8 meV per atom above another structure of this formula, one from our own calculations in space group I4/m.", "The gap in r²SCAN+U+rVV10 may be too narrow, but a U on Mo or W can also open a gap in a crystal that is really a metal."]}}